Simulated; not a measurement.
{"formula": "Ga3AlP4", "space_group": "I-42m", "property": "a calculation that gave no result", "of": {"calculation": "a search for hops in a learned potential", "settings": {"ion": "P", "by": "interstitial"}}, "method": {"name": "a search for hops in a learned potential, for the crystal as relaxed in r²SCAN", "program": "UPET 0.3.1, and the DFT code"}, "notes": ["The remaining notes are on the crystal's structure and ground state.", "The gap in r²SCAN is typically 20 to 30% too narrow, by our tests."], "structure": {"cell": {"a": 5.459, "c": 10.918}, "sites": [["Ga", "2a", 0, 0, 0], ["Ga", "4d", 0, 0.5, 0.25], ["Al", "2b", 0, 0, 0.5], ["P", "8i", 0.2503, 0.2503, 0.375]], "relaxed_in": "r²SCAN", "starting_structure": "a calculated one from the Alexandria database"}, "ground_state": {"method": "r²SCAN", "program": "dft", "energy_above_hull_meV_per_atom": 3, "magnetic_order": "none"}, "notes_on_the_results": {"notes": ["No barrier is given for interstitial P, since the learned potential PET-MAD lets the extra P bond to another, as a neutral atom would and an ion wouldn't, so it may have missed the ion's own hops. So DFT had no sound path to calculate. The search ran in the learned potential PET-MAD, in a supercell of 64 atoms that repeats every 10.9 Å, with the crystal's lattice held. The interstitial and its saddles were then relaxed again in a cell of 320 atoms (20.4 Å), whose energies are given. The potential has no notion of charge. The interstitial can rest in several forms. Form A is a pair of P atoms 2.12 Å apart that share one P site. Form B, which is 0.06 eV higher, is a pair of P atoms 2.11 Å apart that share one P site. Form C, which is as low, is at (0.09, 0.29, 0.70), with 1 Ga at 2.21 Å, 1 Al at 2.80 Å and 2 P at 2.21 Å. Form D, which is 0.02 eV higher, is at (0.20, 0.61, 0.30), with 1 Ga at 2.21 Å, 2 more Ga at 2.94 to 2.99 Å, 1 Al at 3.05 Å and 2 P at 2.22 Å. Energies are counted from the interstitial's lowest form. The interstitial's lowest hops are one from form B to form B, of 1.59 Å along ⟨110⟩, with its saddle at 0.32 eV; one from form A to form B, of 1.58 Å along ⟨201⟩, at 0.34 eV; one from form C to form B, in which 2 atoms move together, by 1.27 and 1.14 Å, at 0.38 eV; one from form A to form C, in which 2 atoms move together, by 1.73 and 1.12 Å, at 0.41 eV; one from form A to form B, in which 3 atoms move together, by 2.05, 1.12 and 1.09 Å, at 0.47 eV. Of 40 candidate hops, 25 were followed to a saddle. The search dropped 7 of the 40 beforehand, for lying over about 5 eV halfway or for sliding to another resting place. As the potential relaxes them, without DFT, the hops that it followed to a saddle cross the crystal along ⟨110⟩ at 0.47 eV. That figure doesn't count as a value. Every barrier, place, length and energy here, but the perfect crystal's, comes from structures that the learned potential relaxed and DFT didn't. In the supercell the potential has 0.47 eV for the saddle that limits its own easiest path, and on the same structures, with no atom moved, a second potential, PET-OMat, has 0.21 eV."]}, "run_times": {"this_calculation": ["The learned potential PET-MAD, relaxations and nudged elastic bands for an interstitial's hops, then single points of the smaller cell in PET-OMat (65 atoms, at least 25 paths, minima and saddles relaxed again with 321 atoms): 4.2 h on 16 vCPUs (AMD EPYC)."]}}